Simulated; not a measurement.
{"formula": "Eu2CmTaO6", "space_group": "P2_1/c", "property": "relaxed structure and formation energy", "method": {"name": "r²SCAN", "program": "dft", "known_error": "On compounds of Pa to Cm in our tests, with or without rVV10, it missed over 50 measured formation enthalpies by 0.07 to 0.08 eV per atom and 147 volumes by 2.2% on average."}, "notes": ["DFT took every step of the relaxation. No distortion of lower symmetry was looked for, except any that an order of spins or orbitals brings, so the crystal may be unstable against one.", "The values with spin–orbit coupling rest on a further run, with no atom moved and the spins started along c. All the others leave it out. With Pa to Cm we haven't tested the coupling's effect on the formation energy against measurement, and it can differ much between functionals and between programs.", "The hull is built from a list of measured and predicted phases of these elements, in the same method. Most of those were relaxed by a learned potential and then loosely by DFT, which in a few left the potential's cell as it was.", "In our tests the cohesive energies of 22 transition metals missed by 0.4 eV per atom on average, and a compound carries its elements' errors in proportion.", "In our tests the cohesive energies of Th to Cm missed by up to 1 eV per atom.", "The density takes Cm's mass number as 247.", "A label such as O1 counts that element's sites, in the structure's order.", "Nearly all the compounds of Cm from which the hull is built are copies of like elements' compounds, so a missing competing phase is likelier than usual.", "r²SCAN can make the volume of a compound of divalent Eu 5% too small.", "Curium has no stable isotope, so this crystal is radioactive.", "Its two gaps alone don't show whether spin–orbit coupling has inverted the bands.", "With spin–orbit coupling a gap in r²SCAN is usually too narrow, unless the bands are inverted, so it needn't be nearer the real one than the gap without.", "r²SCAN can choose the wrong magnetic order, or give one to a crystal that really has none."], "caution": "Some of these results are doubtful; see the notes after them.", "values": {"formation_energy_eV_per_atom": -3.324, "energy_above_hull_meV_per_atom": 12, "cohesive_energy_eV_per_atom": 6.64, "band_gap_eV": 0.47, "gap_is_direct": false, "least_direct_gap_eV": 0.78, "density_g_per_cm3": 9.53, "volume_Å3_per_atom": 14.42, "magnetic_order": "ferrimagnetic", "kind_of_order_is_decided_in_this_method": false, "net_moment_μB_per_formula_unit": 7.0, "formation_energy_with_spin_orbit_eV_per_atom": -3.063, "band_gap_with_spin_orbit_eV": 0.15, "dimensions_of_bonding": 3, "is_polar": false, "nearest_neighbours_Å": {"Ta–O": 2.0, "Cm–O": 2.32, "Eu–O": 2.45}, "neighbours": {"Eu": "8 O at 2.45 to 2.99 Å [1 more O at 3.46 Å]", "Cm": "6 O (2 at 2.32, 2 at 2.34 and 2 at 2.35 Å) [CmO₆ octahedron, angles 87 to 93°]", "Ta": "6 O (2 at 2.00 and 4 at 2.01 Å) [TaO₆ octahedron]", "O1": "1 Ta at 2.01 Å, 1 Cm at 2.34 Å and 2 Eu at 2.45 and 2.57 Å", "O2": "1 Ta at 2.00 Å, 1 Cm at 2.32 Å and 3 Eu (1 at 2.48, 1 at 2.75 and 1 at 2.98 Å)", "O3": "1 Ta at 2.01 Å, 1 Cm at 2.35 Å and 3 Eu (1 at 2.49, 1 at 2.72 and 1 at 2.99 Å)"}, "shortest_distances_of_other_pairs_Å": {"Eu–Cm": 3.39, "Eu–Ta": 3.4}, "lowest_mixture_of_other_formulas": [{"formula": "Eu3TaO6", "space_group": "R-3", "share_of_atoms": 0.667, "formation_energy_eV_per_atom": -3.33, "structure_is_by_analogy": true}, {"formula": "Cm3TaO7", "space_group": "C222_1", "share_of_atoms": 0.22, "formation_energy_eV_per_atom": -3.484, "structure_is_by_analogy": true}, {"formula": "Cm2O3", "space_group": "Ia-3", "share_of_atoms": 0.1, "formation_energy_eV_per_atom": -3.499, "structure_is_by_analogy": true}, {"formula": "Ta", "space_group": "P-42_1m", "share_of_atoms": 0.013, "formation_energy_eV_per_atom": -0.01, "lies_below_the_elements_reference": true, "structure_is_from": "the Materials Project"}], "energy_above_that_mixture_meV_per_atom": 12}, "structure": {"cell": {"a": 5.805, "b": 5.985, "c": 10.103, "beta": 124.74}, "sites": [["Eu", "4e", 0.2644, 0.051, 0.7493], ["Cm", "2a", 0, 0, 0], ["Ta", "2d", 0.5, 0, 0.5], ["O", "4e", 0.1675, 0.0372, 0.2714], ["O", "4e", 0.2751, 0.6862, 0.0518], ["O", "4e", 0.3792, 0.2244, 0.0594]], "relaxed_in": "r²SCAN", "before_relaxation": {"source": "a guess, made by putting other elements into another crystal's structure, with its cell estimated from like compounds, by learned potentials and a fit to DFT's volumes", "space_group": "P2_1/c", "cell": {"a": 5.827, "b": 5.949, "c": 10.13, "beta": 124.93}, "sites": [["Eu", "4e", 0.2629, 0.0491, 0.7496], ["Cm", "2a", 0, 0, 0], ["Ta", "2d", 0.5, 0, 0.5], ["O", "4e", 0.166, 0.0365, 0.2695], ["O", "4e", 0.2755, 0.688, 0.0523], ["O", "4e", 0.3761, 0.2215, 0.0577]]}}, "notes_on_the_results": {"notes": ["One structure of this formula that might lie lower, Eu₂CmTaO₆ (structure by analogy, space group Pc, with 20 atoms in its primitive cell), went uncalculated, so the energy above the hull may be too low.", "Through its 8 O, Eu shares faces with 1 Cm and 1 Ta, edges with 4 Eu, 2 Cm and 2 Ta, and corners with 6 Eu, 1 Cm and 1 Ta. Through its 6 O, Cm shares faces with 2 Eu, edges with 4 Eu, and corners with 2 Eu and 6 Ta. Through its 6 O, Ta shares faces with 2 Eu, edges with 4 Eu, and corners with 2 Eu and 6 Cm.", "The formation energy is relative to distorted bcc Eu (antiferromagnetic in r²SCAN), antiferromagnetic distorted double hcp Cm, bcc Ta and O₂ molecules.", "Another structure of this formula, one built by analogy with a form of Ba₂NdTaO₆, in space group C2/m, lies 17 meV per atom above the crystal.", "The relaxed crystal is itself among the listed phases, one built by analogy with a form of Eu₂HoTaO₆.", "Going by its formulas, the lowest mixture of competing phases holds more trivalent Eu than the crystal does. r²SCAN binds that ion too weakly, and so puts the crystal too low against that mixture.", "The magnetic order is undecided, since the lowest states are too close to rank with confidence.", "The gap depends on the order: in r²SCAN and on the same k-points, another state, with opposed spins and no net moment, has a gap that is 0.21 eV wider.", "The band gap runs from the top of the valence bands at Γ in the majority spin to the bottom of the conduction bands at Γ in the other. The least direct gap within one spin lies at Γ. r²SCAN puts europium's filled 4f states too high, so the real gap may be much wider than r²SCAN's."]}, "run_times": {"relaxation_and_ground_state": ["r²SCAN single point (20 atoms, 36 k-points, spin-polarised): 3.9 min on 4 vCPUs (Intel Xeon).", "r²SCAN single point, 28 runs (spin-polarised): from 19 s to 22 min (both of those: 20 atoms, 48 k-points, light settings) on 16 vCPUs, summing to 83 min.", "r²SCAN relaxation (20 atoms, 72 k-points, spin-polarised, 6 steps): 3.2 min on 16 vCPUs (Intel Xeon).", "r²SCAN single point with band energies, 3 runs (20 atoms, spin-polarised): from 49 s (48 k-points, bands at 14 k-points) to 3.6 min (160 k-points, bands at 149 k-points) on 16 vCPUs (Intel Xeon), summing to 6.2 min.", "r²SCAN+SOC single point with band energies, 2 runs (20 atoms, 48 k-points): 60 min (bands at 14 k-points) and 75 min (with a search for the band edges over many further k-points) on 16 vCPUs (Intel Xeon).", "Together these used 61 vCPU-hours."]}}